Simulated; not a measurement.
{"formula": "LaNi2Pt3", "space_group": "P6/mmm", "property": "phonon-limited electrical resistivity", "method": {"name": "An attempt at harmonic phonons and their coupling to each spin's electrons by linear response in PBEsol, without spin–orbit coupling", "program": "dft", "known_error": "It leaves out magnons and disorder of the spins, and in our tests it gave 0.24 to 0.79 times the measured resistivities of seven magnets that are ordered at 300 K, and Fe's current a polarisation of 21%, against 77% measured in a film (arXiv:2412.20531)."}, "notes": ["It's in PBEsol since we don't run r²SCAN's linear response on magnets."], "caution": "The crystal's structure or ground state is in some doubt; see the notes after the results.", "values": {"resistivity_300K_microohm_cm": null}, "structure": {"cell": {"a": 5.365, "c": 4.05}, "sites": [["La", "1a", 0, 0, 0], ["Ni", "2c", "1/3", "2/3", 0], ["Pt", "3g", 0.5, 0, 0.5]], "relaxed_in": "r²SCAN", "starting_structure": "a calculated one from the Open Quantum Materials Database"}, "ground_state": {"method": "r²SCAN", "program": "dft", "energy_above_hull_meV_per_atom": 0, "magnetic_order": "antiferromagnetic", "kind_of_order_is_decided_in_this_method": false}, "notes_on_the_results": {"notes": ["No value is given. PBEsol loses its moments, so the response would be of another state than the ground state's. Either state may be the real one.", "The remaining notes are on the crystal's structure and ground state.", "The magnetic order is undecided, since the lowest states are too close to rank with confidence. DFT often gives a metal weak moments that the real one lacks, so this one's may not be real.", "The moments vanish in a run with spin–orbit coupling, so the magnetic order that is given may exist only without it."]}, "run_times": {"this_property": ["PBEsol single point, 3 runs (12 atoms): from 8 s (75 k-points, spin-polarised) to 27 s (600 k-points, spin-polarised) on 4 vCPUs (AMD EPYC), summing to 45 s.", "PBEsol relaxation (12 atoms, 245 k-points, 5 steps): 12 s on 4 vCPUs (AMD EPYC).", "Together these used 3.8 vCPU-minutes."]}}